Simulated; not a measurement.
{"formula": "Cd3NpO6", "space_group": "R-3", "property": "Mössbauer parameters", "of": {"nucleus": "237Np"}, "method": {"name": "r²SCAN", "program": "dft", "known_error": "In our tests its isomer shifts missed 6 measured ones by 6 mm/s on average, of a range of 92."}, "notes": ["The parameters are for atoms at rest. They are calculated with harder PAW data than usual. Velocities are for the γ ray of 59.54 keV. They are calculated without the U, on the structure and in the magnetic order that r²SCAN+U gave. The coupling is eQVzz, for the ground level's tabulated quadrupole moment Q of +3886 mb (Stone, IAEA, INDC(NDS)-0833, 2021). A site's number counts its element's sites in the structure's order.", "The isomer shift is against NpAl₂, from the density at the nucleus by a straight line that is fitted to the measured shifts of 6 sites. So few sites, of which only one is in a metal, make the known error itself unsure. The one of Np(VI) was missed by 16 mm/s when it was left out of the fit. We haven't compared this nucleus's calculated couplings with measured ones.", "Spin–orbit coupling is left out, which can move the gradients at and beside Np. In our tests it moved some heavy elements' by next to nothing, and Bi's in Bi₂Se₃ by over half.", "The gradients are those of the magnetic state, whose order, uneven filling of the orbitals or slight distortion can give a site a gradient or an asymmetry that the structure's symmetry forbids.", "The line was fitted to shifts from −57 to +35 mm/s, so one outside that range may be further off.", "The remaining notes are on the crystal's structure and ground state.", "The ground state's moments on neptunium are the spins alone, without the orbital moments that spin–orbit coupling brings. The real moments on neptunium, and their order, may be quite different, or they may vanish.", "With spin–orbit coupling a gap in r²SCAN+U is usually too narrow, so it needn't be nearer the real one than the gap without.", "r²SCAN+U can choose the wrong magnetic order, or give one to a crystal that really has none."], "caution": "The crystal's structure or ground state is in some doubt; see the notes after the results.", "structure": {"cell": {"a": 9.445, "c": 11.164}, "sites": [["Cd", "18f", 0.0406, 0.2689, 0.2091], ["Np", "3a", 0, 0, 0], ["Np", "3b", 0, 0, 0.5], ["O", "18f", 0.0224, 0.1845, 0.8872], ["O", "18f", 0.0242, 0.1969, 0.4005]], "relaxed_in": "r²SCAN+U (U = 1 eV on Np)", "starting_structure": "a calculated one from the Alexandria database"}, "values": {"sites": {"Np1": {"isomer_shift_mm_per_s": -61, "quadrupole_coupling_mm_per_s": null}, "Np2": {"isomer_shift_mm_per_s": -61, "quadrupole_coupling_mm_per_s": null}}, "mean_isomer_shift_mm_per_s": -61}, "ground_state": {"method": "r²SCAN+U", "program": "dft", "energy_above_hull_meV_per_atom": 3, "magnetic_order": "ferrimagnetic", "kind_of_order_is_decided_in_this_method": false}, "notes_on_the_results": {"notes": ["At Np1 the calculation gives a quadrupole coupling eQVzz of −33.05 mm/s, from Vzz = −16.9 along c and η = 0, with Vzz in 10²¹ V/m².", "At Np2 the calculation gives a quadrupole coupling eQVzz of +52.56 mm/s, from Vzz = +26.9 along c and η = 0, with Vzz in 10²¹ V/m².", "No quadrupole coupling is given as a value, since the f shell may be partly filled, and this calculation can't be relied on for which of its orbitals are filled.", "No hyperfine field is given, since at Np it usually comes mostly from the 5f electrons' orbital moment, which needs spin–orbit coupling.", "The remaining notes are on the crystal's structure and ground state.", "The magnetic order is undecided, since the lowest states are too close to rank with confidence. Its opposed Np moments are equal, as in an antiferromagnet, and it counts as ferrimagnetic only because no symmetry relates their sites.", "The electrons with a U may settle in several states, and this is the lowest that a search found in this cell."]}, "run_times": {"this_property": ["r²SCAN single point (20 atoms, 32 k-points, spin-polarised): 59 s on 4 vCPUs (Intel Xeon).", "r²SCAN single point (20 atoms, 128 k-points, spin-polarised): 31 s on 16 vCPUs (Intel Xeon).", "r²SCAN single point with electric field gradients (20 atoms, 128 k-points, spin-polarised, 800 eV cutoff): 76 s on 16 vCPUs (Intel Xeon).", "Together these used 32 vCPU-minutes."]}}